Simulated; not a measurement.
{"material": "Pnma Cr₃C(010) on P4/mmm TiAl(101)", "family": "joints between two conductors", "design": {"substrate": "TiAl", "film": "Cr3C", "fit": 1}, "method": "One abrupt interface between two stoichiometric slabs in vacuum, at 0 K, with the film strained to the substrate. Indices are on the axes of each space group's standard setting. Each crystal was relaxed beforehand in r²SCAN+rVV10 in VASP. The learned potential PET-MAD ranked its faces and endings, and with D3 chose the arrangement, and but for magnetic metals and some other magnets set the film's thinning and inner displacements and each slab's far face, which DFT holds as they are. r²SCAN+rVV10 in our DFT code (PAW, 480 eV, dipole correction) relaxed up to 6 Å on each side of the interface, and the same atoms of each slab alone, for up to three pairs of endings. The values are those of the pair with the highest work of separation less the cost of its two cuts, which is the potential's less what the bare slabs gain in DFT.", "check_against_measurements": {"summary": "The works were compared with published values for 30 pairs. The 6 pairs of solid elements, whose values rest on estimated surface energies, were 0.27 J/m² off (root mean square), but the 24 of a metal on a carbide, nitride or boride, mostly measured as liquid drops and then raised by 28% (the median by which the solid metals' calculated surface energies exceed their liquids' measured surface tensions), were 1.3 J/m² too high on average, and their differences hardly beat predicting none (1.15 against 1.26 J/m²). The work functions of 41 faces, nearly all of elements, were 0.31 eV off, and 0.11 eV too low on average. Works between other compounds, and the distance, are unchecked. About a fifth of the library was added after this comparison: most of its magnets, ordered alloys and semimetals, every crystal of over 24 atoms, and those with Pr, Nd or a noble gas.", "properties": {"work of separation": {"bar": "missed, with an error in a change of 1.18 J/m², against a bar of 0.45 and 1.44 for predicting no change", "least_change_taken_as_resolved": "1.45 J/m²"}, "contact potential": {"bar": "missed, with an error in a change of 0.41 eV, against a bar of 0.30 and 0.82 for predicting no change", "least_change_taken_as_resolved": "0.45 eV"}}}, "warnings": ["Nothing tests how far the two crystals would react in time, or whether this interface could be grown. Other faces, endings or oxygen contents can give very different values."], "substrate": {"formula": "TiAl", "space_group": "P4/mmm", "lattice_lengths_A": [2.806, 2.806, 4.061], "face": "(101)", "cells_in_the_ending": 1, "outer_planes_before_relaxing": "TiAl, TiAl at 2.3 Å", "on_the_relaxed_bare_face": "each element's outermost atom lies at a depth of 0.0 Å for Al and 0.1 Å for Ti", "bare_work_function_eV": 4.4}, "film": {"formula": "Cr3C", "space_group": "Pnma", "lattice_lengths_A": [5.187, 6.558, 4.47], "face": "(010)", "cells_in_the_ending": 1, "outer_planes_before_relaxing": "Cr₂, Cr₂ at 0.7 Å, Cr₂C₂ at 2.0 Å", "on_the_relaxed_bare_face": "each element's outermost atom lies at a depth of 0.0 Å for Cr and 1.9 Å for C", "note": "The lattice lengths are the unstrained crystal's, and the bare levels the strained film's.", "bare_work_function_eV": 4.36}, "fit": "3 cells of Cr₃C(010) on 5 of TiAl(101), with [100] along [10-1], in 69.3 Å² and 146 atoms; the film is strained by +4.6% and −4.8% in the plane and −0.3% along its normal", "values": {"work_of_separation_J_per_m2": 4.99, "shortest_distance_across_A": 2.42, "contact_potential_eV": -0.04}, "standard_errors": {}, "definitions": {"work_of_separation_J_per_m2": "The energy to part the interface into two relaxed slabs, with the film still strained.", "shortest_distance_across_A": "The shortest distance between an atom of the substrate and one of the film.", "contact_potential_eV": "The film's work function less the substrate's, on the bare faces that join."}, "search": ["the learned potential PET-MAD, with D3's dispersion, relaxed 48 placings of 3 pairs of endings, and has a work of separation of 5.33 J/m² for this one", "TiAl ends, before relaxing and in one cell of its face, in TiAl, TiAl at 2.3 Å", "Cr₃C ends, before relaxing and in one cell of its face, in Cr₂, Cr₂ at 0.7 Å, Cr₂C₂ at 2.0 Å", "TiAl's (101) is (111) on the fcc-like axes that are often used for it"], "other_endings": ["in the same DFT with Cr₃C ending in Cr₂, Cr₂C₂ at 1.3 Å, Cr₂ at 2.6 Å, which ranks 0.62 J/m² behind: contact potential −0.06 eV and work of separation 4.51 J/m², with a bare work function of 4.35 eV for Cr₃C and Cr–Ti nearest across (its joined cell's furthest atom, of Ti, moved 0.75 Å)", "in the same DFT with Cr₃C ending in Cr₂C₂, Cr₂ at 1.3 Å, Cr₂ at 2.0 Å, which ranks 1.03 J/m² behind: contact potential −0.28 eV and work of separation 3.94 J/m², with a bare work function of 4.12 eV for Cr₃C and C–Al nearest across (its joined cell's furthest atom, of C, moved 0.70 Å)"], "bonding": "shortest distance across 2.42 Å (Cr–Ti, the film's atom first); contacts within 1.17 times their covalent radii and 0.7 Å of both atoms' shortest: Cr–Ti 23.1 per nm² at 2.42–3.15 Å, Cr–Al 21.7 per nm² at 2.46–3.04 Å", "structure": {"cell_A": [[0.0, 4.936, 0.0], [-14.031, 0.0, 0.0], [0.0, 0.0, 35.84]], "symbols": "Ti Al Ti Al Ti Al Ti Al Ti Al Ti Al Ti Al Ti Al Ti Al Ti Al Ti Al Ti Al Ti Al Ti Al Ti Al Ti Al Ti Al Ti Al Ti Al Ti Al Ti Al Ti Al Ti Al Ti Al Ti Al Cr Cr C C Cr Cr Cr Cr Cr Cr C C Cr Cr Cr Cr Cr Cr C C Cr Cr Cr Cr Cr Cr C C Cr Cr Cr Cr Cr Cr C C Cr Cr Cr Cr Cr Cr C C Cr Cr Cr Cr Cr Cr C C Cr Cr Cr Cr Cr Cr C C Cr Cr Cr Cr Cr Cr C C Cr Cr Cr Cr Cr Cr C C Cr Cr Cr Cr Cr Cr C C Cr Cr Cr Cr Cr Cr C C Cr Cr Cr Cr", "substrate_atoms": 50, "positions_from_the_learned_potential_A": [[-11.23, 3.51, 6.64], [-9.82, 1.05, 6.52], [-11.23, 0.16, 8.92], [-9.82, 2.63, 8.9], [-11.22, 1.75, 11.21], [-9.82, 4.21, 11.21], [-11.24, 3.32, 13.48], [-9.82, 0.85, 13.49], [-11.2, 4.84, 15.86], [-9.82, 2.46, 15.69], [-8.42, 3.51, 6.64], [-7.02, 1.05, 6.52], [-8.42, 0.16, 8.92], [-7.01, 2.63, 8.9], [-8.42, 1.75, 11.21], [-7.02, 4.21, 11.21], [-8.41, 3.34, 13.51], [-7.03, 0.88, 13.48], [-8.31, 0.1, 15.86], [-6.98, 2.58, 16.0], [-5.61, 3.51, 6.64], [-4.21, 1.05, 6.52], [-5.61, 0.16, 8.92], [-4.21, 2.63, 8.9], [-5.61, 1.75, 11.21], [-4.21, 4.21, 11.21], [-5.64, 3.32, 13.46], [-4.19, 0.87, 13.46], [-5.59, 4.93, 15.66], [-4.23, 2.45, 15.7], [-2.81, 3.51, 6.64], [-1.4, 1.05, 6.52], [-2.81, 0.16, 8.92], [-1.4, 2.63, 8.9], [-2.81, 1.75, 11.21], [-1.4, 4.21, 11.21], [-2.79, 3.35, 13.53], [-1.42, 0.88, 13.5], [-2.89, 0.09, 15.9], [-1.48, 2.59, 15.94], [-0.0, 3.51, 6.64], [-12.63, 1.05, 6.52], [-0.0, 0.16, 8.92], [-12.63, 2.63, 8.9], [0.0, 1.75, 11.21], [-12.63, 4.21, 11.21], [-14.02, 3.31, 13.5], [-12.61, 0.86, 13.52], [-0.06, 0.03, 15.75], [-12.56, 2.37, 15.91], [-2.96, 4.91, 29.32], [-2.04, 2.45, 29.32], [-13.19, 1.7, 29.28], [-1.17, 4.17, 29.28], [-13.75, 3.31, 28.35], [-0.61, 0.84, 28.35], [-2.91, 1.52, 27.4], [-2.09, 3.99, 27.4], [-13.8, 4.72, 26.23], [-0.55, 2.25, 26.23], [-3.4, 3.06, 26.17], [-1.6, 0.59, 26.17], [-2.04, 3.97, 24.94], [-2.96, 1.51, 24.93], [-0.62, 0.8, 24.17], [-13.74, 3.27, 24.17], [-2.91, 0.03, 22.92], [-2.09, 2.5, 22.92], [-13.31, 1.72, 22.92], [-1.05, 4.19, 22.92], [-13.74, 3.27, 21.72], [-0.62, 0.8, 21.73], [-2.95, 1.5, 20.85], [-2.07, 3.97, 20.86], [-13.8, 4.7, 19.74], [-0.59, 2.24, 19.78], [-3.33, 3.05, 19.62], [-1.7, 0.55, 19.61], [-1.89, 3.92, 18.26], [-3.04, 1.5, 18.25], [-0.73, 1.16, 17.81], [-13.62, 3.58, 17.82], [-7.64, 4.91, 29.32], [-6.72, 2.45, 29.32], [-3.84, 1.7, 29.28], [-5.84, 4.17, 29.28], [-4.4, 3.31, 28.35], [-5.29, 0.84, 28.35], [-7.58, 1.52, 27.4], [-6.77, 3.99, 27.4], [-4.45, 4.72, 26.23], [-5.23, 2.25, 26.23], [-8.08, 3.06, 26.17], [-6.28, 0.59, 26.17], [-6.72, 3.97, 24.94], [-7.63, 1.51, 24.93], [-5.3, 0.8, 24.17], [-4.38, 3.27, 24.17], [-7.59, 0.03, 22.92], [-6.76, 2.5, 22.92], [-3.95, 1.72, 22.92], [-5.72, 4.19, 22.92], [-4.39, 3.28, 21.71], [-5.29, 0.82, 21.72], [-7.59, 1.48, 20.85], [-6.72, 3.96, 20.84], [-4.42, 4.77, 19.69], [-5.23, 2.28, 19.68], [-7.99, 3.0, 19.62], [-6.31, 0.57, 19.6], [-6.64, 3.92, 18.3], [-7.73, 1.38, 18.28], [-5.41, 1.22, 17.72], [-4.21, 3.72, 17.8], [-12.32, 4.91, 29.32], [-11.4, 2.45, 29.32], [-8.51, 1.7, 29.28], [-10.52, 4.17, 29.28], [-9.07, 3.31, 28.35], [-9.96, 0.84, 28.35], [-12.26, 1.52, 27.4], [-11.45, 3.99, 27.4], [-9.13, 4.72, 26.23], [-9.91, 2.25, 26.23], [-12.75, 3.06, 26.17], [-10.95, 0.59, 26.17], [-11.39, 3.97, 24.94], [-12.31, 1.51, 24.93], [-9.97, 0.8, 24.17], [-9.06, 3.27, 24.17], [-12.27, 0.03, 22.92], [-11.44, 2.5, 22.92], [-8.63, 1.72, 22.92], [-10.4, 4.19, 22.92], [-9.06, 3.26, 21.71], [-9.96, 0.8, 21.71], [-12.29, 1.45, 20.87], [-11.41, 3.91, 20.86], [-9.1, 4.69, 19.7], [-9.86, 2.2, 19.7], [-12.73, 2.98, 19.66], [-11.0, 0.51, 19.66], [-11.32, 3.8, 18.36], [-12.44, 1.32, 18.32], [-10.22, 1.08, 17.78], [-8.94, 3.57, 17.78]], "relaxed_positions_A": [[-11.23, 3.51, 6.64], [-9.82, 1.05, 6.52], [-11.23, 0.16, 8.92], [-9.82, 2.63, 8.9], [-11.22, 1.75, 11.21], [-9.82, 4.21, 11.21], [-11.23, 3.32, 13.49], [-9.82, 0.86, 13.52], [-11.23, 4.85, 15.89], [-9.86, 2.48, 15.71], [-8.42, 3.51, 6.64], [-7.02, 1.05, 6.52], [-8.42, 0.16, 8.92], [-7.01, 2.63, 8.9], [-8.42, 1.75, 11.21], [-7.02, 4.21, 11.21], [-8.41, 3.34, 13.54], [-7.04, 0.88, 13.51], [-8.33, 0.12, 15.94], [-6.98, 2.55, 16.0], [-5.61, 3.51, 6.64], [-4.21, 1.05, 6.52], [-5.61, 0.16, 8.92], [-4.21, 2.63, 8.9], [-5.61, 1.75, 11.21], [-4.21, 4.21, 11.21], [-5.63, 3.32, 13.46], [-4.19, 0.86, 13.49], [-5.59, 4.89, 15.68], [-4.24, 2.43, 15.71], [-2.81, 3.51, 6.64], [-1.4, 1.05, 6.52], [-2.81, 0.16, 8.92], [-1.4, 2.63, 8.9], [-2.81, 1.75, 11.21], [-1.4, 4.21, 11.21], [-2.8, 3.34, 13.54], [-1.43, 0.88, 13.52], [-2.88, 0.08, 15.93], [-1.51, 2.58, 15.96], [-0.0, 3.51, 6.64], [-12.63, 1.05, 6.52], [-0.0, 0.16, 8.92], [-12.63, 2.63, 8.9], [0.0, 1.75, 11.21], [-12.63, 4.21, 11.21], [-14.04, 3.31, 13.52], [-12.62, 0.85, 13.53], [-0.05, 0.03, 15.75], [-12.57, 2.38, 15.9], [-2.95, 4.88, 29.37], [-2.03, 2.41, 29.37], [-13.18, 1.67, 29.33], [-1.16, 4.13, 29.33], [-13.74, 3.27, 28.4], [-0.6, 0.8, 28.4], [-2.9, 1.49, 27.45], [-2.08, 3.95, 27.45], [-13.79, 4.68, 26.29], [-0.54, 2.21, 26.28], [-3.39, 3.02, 26.22], [-1.59, 0.55, 26.22], [-2.03, 3.94, 24.99], [-2.95, 1.47, 24.98], [-0.61, 0.76, 24.22], [-13.72, 3.23, 24.22], [-2.9, -0.0, 22.97], [-2.07, 2.46, 22.97], [-13.3, 1.69, 22.97], [-1.03, 4.15, 22.97], [-13.74, 3.23, 21.75], [-0.6, 0.77, 21.76], [-2.94, 1.46, 20.9], [-2.04, 3.92, 20.9], [-13.78, 4.68, 19.73], [-0.57, 2.22, 19.75], [-3.35, 3.02, 19.71], [-1.65, 0.52, 19.69], [-1.92, 3.91, 18.34], [-3.03, 1.49, 18.34], [-0.78, 1.11, 17.81], [-13.56, 3.58, 17.83], [-7.63, 4.88, 29.37], [-6.71, 2.41, 29.37], [-3.83, 1.67, 29.33], [-5.83, 4.13, 29.33], [-4.39, 3.27, 28.4], [-5.27, 0.8, 28.4], [-7.57, 1.49, 27.45], [-6.76, 3.95, 27.45], [-4.44, 4.68, 26.29], [-5.22, 2.21, 26.28], [-8.06, 3.02, 26.22], [-6.26, 0.55, 26.22], [-6.71, 3.94, 24.99], [-7.62, 1.47, 24.98], [-5.28, 0.76, 24.22], [-4.37, 3.23, 24.22], [-7.58, -0.0, 22.97], [-6.75, 2.46, 22.97], [-3.94, 1.69, 22.97], [-5.71, 4.15, 22.97], [-4.38, 3.24, 21.74], [-5.28, 0.78, 21.75], [-7.6, 1.43, 20.9], [-6.73, 3.93, 20.88], [-4.42, 4.75, 19.72], [-5.24, 2.27, 19.73], [-8.0, 2.98, 19.69], [-6.3, 0.53, 19.66], [-6.63, 3.91, 18.33], [-7.69, 1.41, 18.36], [-5.4, 1.21, 17.75], [-4.19, 3.69, 17.83], [-12.3, 4.88, 29.37], [-11.39, 2.41, 29.37], [-8.5, 1.67, 29.33], [-10.51, 4.13, 29.33], [-9.06, 3.27, 28.4], [-9.95, 0.8, 28.4], [-12.25, 1.49, 27.45], [-11.44, 3.95, 27.45], [-9.11, 4.68, 26.29], [-9.89, 2.21, 26.28], [-12.74, 3.02, 26.22], [-10.94, 0.55, 26.22], [-11.38, 3.94, 24.99], [-12.3, 1.47, 24.98], [-9.96, 0.76, 24.22], [-9.05, 3.23, 24.22], [-12.26, -0.0, 22.97], [-11.43, 2.46, 22.97], [-8.62, 1.69, 22.97], [-10.39, 4.15, 22.97], [-9.06, 3.23, 21.73], [-9.95, 0.76, 21.74], [-12.28, 1.42, 20.91], [-11.4, 3.88, 20.89], [-9.1, 4.68, 19.72], [-9.89, 2.19, 19.7], [-12.73, 2.95, 19.72], [-10.99, 0.48, 19.7], [-11.32, 3.81, 18.39], [-12.4, 1.35, 18.37], [-10.2, 1.05, 17.79], [-8.89, 3.52, 17.79]], "largest_force_eV_per_A": 0.043}, "run_times": ["structure search with the learned potential PET-MAD and D3 (146 atoms): 320 s on 16 vCPUs (Intel Xeon).", "r²SCAN+rVV10 relaxation of a slab in our DFT code, 7 runs (50 to 146 atoms): 38 to 639 s each on 16 vCPUs (AMD EPYC, Intel Xeon).", "r²SCAN+rVV10 single point of a slab in our DFT code, 7 runs (50 to 146 atoms): 26 to 350 s each on 16 vCPUs (AMD EPYC)."]}